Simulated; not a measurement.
{"formula": "Ag3PdF6", "space_group": "P2_1/c", "property": "Bader charges", "method": {"name": "r²SCAN, with Bader's analysis of the density", "program": "our DFT code", "known_error": "In our tests on over 100 crystals, our DFT code's and VASP's mean charges of an element differed by 0.01 e in the median, and by about 0.3 e at most, in perchlorates, where our DFT code's match a calculation with all the electrons."}, "notes": ["Sites are numbered by element in the order of the structure's list, and are given only where an element's atoms differ by 0.05 e or more.", "A Bader charge is not an oxidation state: in a salt it's usually smaller, and in an alloy it also counts how the atoms share the space.", "Our own script averages the atoms' charges, and gives any maximum of the density on a bond between two like atoms of a non-metal or metalloid to those atoms.", "The remaining notes are on the crystal's structure and ground state.", "r²SCAN can choose the wrong magnetic order, or give one to a crystal that really has none."], "caution": "The crystal's structure or ground state is in some doubt; see the notes after the results.", "values": {"mean_charges_e": {"Ag": 0.83, "Pd": 1.53, "F": -0.67}, "charges_of_unlike_sites_e": {"Ag1": 0.88, "Ag2": 0.81}, "mean_basin_volumes_Å3": {"Ag": 18.5, "Pd": 12.4, "F": 12.7}}, "structure": {"cell": {"a": 5.717, "b": 6.164, "c": 9.746, "beta": 122.86}, "sites": [["Ag", "2a", 0, 0, 0], ["Ag", "4e", 0.214, 0.0645, 0.7463], ["Pd", "2d", 0.5, 0, 0.5], ["F", "4e", 0.1779, 0.1734, 0.4615], ["F", "4e", 0.227, 0.7155, 0.412], ["F", "4e", 0.4027, 0.0669, 0.275]], "relaxed_in": "r²SCAN", "starting_structure": "a calculated one from the Alexandria database"}, "ground_state": {"method": "r²SCAN", "program": "our DFT code", "energy_above_hull_meV_per_atom": 7, "magnetic_order": "ferromagnetic"}, "notes_on_the_results": {"notes": ["The remaining notes are on the crystal's structure and ground state.", "Without a U, the gap in r²SCAN of a compound with moments on an open d shell can be several times too narrow."]}, "run_times": {"this_property": ["Our DFT code, r²SCAN single point with Bader charges (20 atoms, 140 k-points, spin-polarised): 33 s on 16 vCPUs (AMD EPYC)."]}}